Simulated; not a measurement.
{"series": "CH3CHO* → CH2CHO* + H*, on the clean faces of conductors", "what_changes": "the face", "about": "These values are gathered from the members' own records, and the series may have further members that aren't given here. A pair of members is compared in the methods that have both. The methods disagree on it if two put it in opposite orders, each by more than any stated margin, and it's otherwise too close to tell if one is within that margin. Signs are counted likewise. A percentage is null where the mean size is within the margin. Agreement between methods doesn't show that they're right.", "quantities": [{"quantity": "the reaction's energy, in eV", "methods_and_checks": ["Plane-wave PAW DFT. rev-vdW-DF2 made the structures and vibrations, from starts that learned potentials proposed, and r²SCAN+rVV10, optB88-vdW and RPBE are single points on those structures. optB88-vdW is close kin to rev-vdW-DF2, so their agreement shows little, and RPBE has no dispersion, so it binds large fragments too weakly. A star marks what is adsorbed. Each fragment is alone in its cell on a clean face, where a film that grows is crowded and rough. Energies are electronic, with no zero-point energy unless they say so. Against 9 binding energies of H, O and small molecules on Ru, Rh and Ir, derived from measurements, the mean absolute error was 0.33 eV (29% of the mean size) in rev-vdW-DF2, 0.49 (43%) in r²SCAN+rVV10, 0.33 (29%) in optB88-vdW and 0.29 (25%) in RPBE. In rev-vdW-DF2, all of them were too strong. RPBE's error is mostly that of NH₃ and two alkanes, which it binds too weakly or not at all. In rev-vdW-DF2, 7 differences between them of over 0.2 eV (0.61 on average) were 25% off, and 100% had the right sign. So rev-vdW-DF2 missed our pass mark (0.2 eV and 25%, with differences under 50% off and 85% right in sign). Trends between faces are barely tested. No measured case had a halogen, a precursor or a large ligand, or was on Mo or a compound."], "members": [{"member": "Cu(111)", "rev-vdW-DF2": 0.17, "r²SCAN+rVV10": -0.18, "optB88-vdW": 0.24, "RPBE": 0.72}, {"member": "Mo(110)", "rev-vdW-DF2": -0.51, "r²SCAN+rVV10": -0.55, "optB88-vdW": -0.47, "RPBE": -0.34}, {"member": "Ru(0001)", "rev-vdW-DF2": -0.5, "r²SCAN+rVV10": -0.63, "optB88-vdW": -0.36, "RPBE": -0.28}], "agreement": {"margin": 0.05, "all methods but RPBE": {"on_each_member's_sign": {"agree": 2, "disagree": 1}, "on_each_pair's_order": {"agree": 2, "disagree": 1}}, "all methods": {"on_each_member's_sign": {"agree": 2, "disagree": 1}, "on_each_pair's_order": {"agree": 2, "disagree": 1}}, "r²SCAN+rVV10 against rev-vdW-DF2": {"on_each_member's_sign": {"agree": 2, "disagree": 1}, "on_each_pair's_order": {"agree": 2, "disagree": 0, "too_close_to_tell": 1}, "mean_difference": -0.173, "mean_absolute_difference_as_percent_of_the_mean_size": 44.1, "mean_absolute_difference_in_changes_between_members_as_percent_of_their_mean_size": 45.6}, "optB88-vdW against rev-vdW-DF2": {"on_each_member's_sign": {"agree": 3, "disagree": 0}, "on_each_pair's_order": {"agree": 2, "disagree": 0, "too_close_to_tell": 1}, "mean_difference": 0.0833, "mean_absolute_difference_as_percent_of_the_mean_size": 21.2, "mean_absolute_difference_in_changes_between_members_as_percent_of_their_mean_size": 14.7}, "RPBE against rev-vdW-DF2": {"on_each_member's_sign": {"agree": 3, "disagree": 0}, "on_each_pair's_order": {"agree": 2, "disagree": 0, "too_close_to_tell": 1}, "mean_difference": 0.313, "mean_absolute_difference_as_percent_of_the_mean_size": 79.7, "mean_absolute_difference_in_changes_between_members_as_percent_of_their_mean_size": 55.9}}}, {"quantity": "the barrier, as the rise from the reactants to the highest of them, the top and the products, in eV", "methods_and_checks": ["Plane-wave PAW DFT. rev-vdW-DF2 made the structures and vibrations, from starts that learned potentials proposed, and r²SCAN+rVV10, optB88-vdW and RPBE are single points on those structures. optB88-vdW is close kin to rev-vdW-DF2, so their agreement shows little, and RPBE has no dispersion, so it binds large fragments too weakly. A star marks what is adsorbed. Each fragment is alone in its cell on a clean face, where a film that grows is crowded and rough. Energies are electronic, with no zero-point energy unless they say so. Against 15 barriers of small molecules on Ru, Rh, Ir and NiAl, derived from measurements (three are those of functionals that match molecular beams, one of them RPBE), the mean absolute error was 0.41 eV (46% of the mean size) in rev-vdW-DF2, 0.50 (55%) in r²SCAN+rVV10, 0.35 (39%) in optB88-vdW and 0.16 (18%) in RPBE. On average rev-vdW-DF2 put the 7 from the gas 0.56 eV (77%) too low, the 5 splittings on the surface 0.29 eV (31%) too low and the 3 recombinations 0.28 eV (22%) too high. In rev-vdW-DF2, 29 differences between them of over 0.2 eV (0.87 on average) were 58% off, and 86% had the right sign. So rev-vdW-DF2 missed our pass mark (0.2 eV and 25%, with differences under 50% off and 85% right in sign). RPBE met it. Trends between faces are barely tested. No measured case had a halogen, a precursor or a large ligand, or was on Mo or a silicide."], "members": [{"member": "Cu(111)", "rev-vdW-DF2": 0.98, "r²SCAN+rVV10": 0.78, "optB88-vdW": 1.06, "RPBE": 1.48}, {"member": "Mo(110)", "rev-vdW-DF2": 0.31, "r²SCAN+rVV10": 0.33, "optB88-vdW": 0.38, "RPBE": 0.45}, {"member": "Ru(0001)", "rev-vdW-DF2": 0.24, "r²SCAN+rVV10": 0.16, "optB88-vdW": 0.39, "RPBE": 0.34}], "agreement": {"margin": 0.05, "all methods but RPBE": {"on_each_member's_sign": {"agree": 3, "disagree": 0}, "on_each_pair's_order": {"agree": 2, "disagree": 0, "too_close_to_tell": 1}}, "all methods": {"on_each_member's_sign": {"agree": 3, "disagree": 0}, "on_each_pair's_order": {"agree": 2, "disagree": 0, "too_close_to_tell": 1}}, "r²SCAN+rVV10 against rev-vdW-DF2": {"on_each_member's_sign": {"agree": 3, "disagree": 0}, "on_each_pair's_order": {"agree": 3, "disagree": 0}, "mean_difference": -0.0867, "mean_absolute_difference_as_percent_of_the_mean_size": 19.6, "mean_absolute_difference_in_changes_between_members_as_percent_of_their_mean_size": 29.7}, "optB88-vdW against rev-vdW-DF2": {"on_each_member's_sign": {"agree": 3, "disagree": 0}, "on_each_pair's_order": {"agree": 2, "disagree": 0, "too_close_to_tell": 1}, "mean_difference": 0.1, "mean_absolute_difference_as_percent_of_the_mean_size": 19.6, "mean_absolute_difference_in_changes_between_members_as_percent_of_their_mean_size": 10.8}, "RPBE against rev-vdW-DF2": {"on_each_member's_sign": {"agree": 3, "disagree": 0}, "on_each_pair's_order": {"agree": 3, "disagree": 0}, "mean_difference": 0.247, "mean_absolute_difference_as_percent_of_the_mean_size": 48.4, "mean_absolute_difference_in_changes_between_members_as_percent_of_their_mean_size": 54.1}}}]}